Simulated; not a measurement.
{"formula": "Y4GaSbN", "space_group": "Cmcm", "property": "electric field gradients and quadrupole couplings", "method": {"name": "r²SCAN", "program": "dft", "known_error": "In our tests on 74 crystals, none a known magnet or with a U, 83 quadrupole couplings lay typically 10% from the measured ones, but small ones can be far off, and in four salts with nearly degenerate d orbitals Fe's Mössbauer splittings were mostly 1.6 to 3 times too large."}, "notes": ["The gradients are for atoms at rest. Vzz is the tensor's principal value of largest size. A coupling is the size of eQVzz/h, for the isotope's tabulated quadrupole moment Q (Stone, IAEA, INDC(NDS)-0833, 2021). A site's number counts its element's sites in the structure's order.", "Spin–orbit coupling is left out, which can move the gradients at and beside Sb. In our tests it moved some heavy elements' by next to nothing, and Bi's in Bi₂Se₃ by over half.", "The gradients are those of the magnetic state, whose order, uneven filling of the orbitals or slight distortion can give a site a gradient or an asymmetry that the structure's symmetry forbids. Where it makes a site's atoms differ, the largest is given. An NQR line leaves out the hyperfine field of that order, which would split it."], "caution": "Some of these results are doubtful; see the notes after them.", "structure": {"cell": {"a": 6.542, "b": 15.686, "c": 6.561}, "sites": [["Y", "4c", 0, 0.0802, 0.25], ["Y", "4c", 0, 0.411, 0.25], ["Y", "8d", 0.25, 0.25, 0], ["Ga", "4c", 0, 0.8861, 0.25], ["Sb", "4c", 0, 0.6073, 0.25], ["N", "4c", 0, 0.2451, 0.25]], "relaxed_in": "r²SCAN", "starting_structure": "a calculated one from the Alexandria database"}, "values": {"sites": {"Y1": {"Vzz_1e21_V_per_m2": -7.37, "asymmetry": 0.55}, "Y2": {"Vzz_1e21_V_per_m2": -5.64, "asymmetry": 0.83}, "Y3": {"Vzz_1e21_V_per_m2": -19.9, "asymmetry": 0.36}, "Ga": {"Vzz_1e21_V_per_m2": -2.55, "asymmetry": 0.07, "isotope": "69Ga", "quadrupole_coupling_size_MHz": 10.6, "highest_NQR_line_MHz": 5.28}, "Sb": {"Vzz_1e21_V_per_m2": -7.35, "asymmetry": 0.29, "Vzz_axis": "along b (towards a neighbouring Y)", "isotope": "121Sb", "quadrupole_coupling_size_MHz": 96.5, "highest_NQR_line_MHz": 28.5}, "N": {"Vzz_1e21_V_per_m2": 3.75, "asymmetry": 0.0, "isotope": "14N", "quadrupole_coupling_size_MHz": 1.86, "highest_NQR_line_MHz": 1.39}}}, "ground_state": {"method": "r²SCAN", "program": "dft", "energy_above_hull_meV_per_atom": 85, "magnetic_order": "ferromagnetic", "kind_of_order_is_decided_in_this_method": false}, "notes_on_the_results": {"notes": ["By Löwdin's projections, Sb's p orbital along the axis of Vzz holds 1.34 electrons, and the two across it 1.30 each on average. These counts move charge from anions to cations, so they compare only between sites with like neighbours, and to about 0.03 electron. In our tests an imbalance of under 0.2 electron followed the gradient poorly.", "At Y1, Y2, Y3, Ga and N, a coarser mesh of k-points may change the gradient by up to a quarter, or by 0.04 × 10²¹ V/m² where it is small.", "Where the asymmetry is near 1, Vzz's sign and axis say little.", "The remaining notes are on the crystal's structure and ground state.", "The magnetic order is undecided, since the lowest states are too close to rank with confidence. DFT often gives a metal weak moments that the real one lacks, so this one's may not be real."]}, "run_times": {"this_property": ["r²SCAN single point with electric field gradients, 2 runs (14 atoms, spin-polarised): 36 s (288 k-points) and 64 s (560 k-points) on 16 vCPUs (AMD EPYC).", "r²SCAN single point (14 atoms, 288 k-points, spin-polarised): 45 s on 16 vCPUs (AMD EPYC).", "Together these used 39 vCPU-minutes."]}}